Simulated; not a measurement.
{"material": "amorphous SiO₂/largely crystalline HfO₂ with an oxide layer of 75% Sn and 25% Lu", "family": "dipole layers between amorphous silica and largely crystalline hafnia", "design": {"dopant": "Lu", "codopant": "Sn", "share": 75}, "added_cations_1e14_per_cm2": {"Lu": 1.81, "Sn": 5.44}, "method": "Learned potentials made this structure. NEP89 quenched the two films, and PET-MAD relaxed them, and then, with every mass set to 25 u, melted the middle of the stack at 5000 K, held it at 3200 K for 4.5 ps, cooled it to 1400 K in 9 ps and then to 100 K, and relaxed it. r²SCAN at 500 eV (PAW, Γ point, dipole correction) then relaxed it for up to 12 steps, towards 0.12 eV/Å. Atoms tagged 0 stayed where the potentials put them, and those tagged 2 moved as one body. The undoped stacks' and crystalline oxides' values were calculated beforehand in the DFT code, with the same PAW files. A threshold shift is the vacuum step of a blank, which is the same stack with a layer of HfO₂, less this stack's.", "check_against_measurements": "This method missed its check: for six elements, differences between mean shifts were 0.32 V off, where 0.25 was allowed and predicting no change gives 0.44. That supports a large change's direction, and not its size. The other quantities are unchecked. No measured shift was compared for Lu. No measured shift was compared for Sn.", "limits": "There is no silicon channel, gate metal or fixed charge, and the layer was put at the interface by hand. The potentials have no explicit long-range electrostatics. PET-MAD's energies favour large dipoles more than r²SCAN's do, so it probably exaggerates differences between layers. The slab's free faces can set its gap. The melt's height is fixed by an assumed volume for each oxide, which the added thickness mostly repeats.", "note": "This is one small glass. Its step scatters from glass to glass by 0.6 to 1.2 V, depending on the layer, so only the mean of many is a prediction. A state's shares are as the DFT code divides it among the atoms, and another division would give other shares.", "zero_of_the_shifts": "The blank only adds HfO₂ to HfO₂, which should shift nothing, yet its vacuum step lies 0.26 ± 0.05 V from that of the stack with no layer, for an unknown cause. So the zero of these shifts is unsure by about that much, and those from the blank were mostly more negative than the measured ones. This layer's mean shift is negative from the blank and positive from the stack with no layer, so the calculation doesn't show which way it moves a threshold.", "threshold_shift_of_all_cells_V": {"mean": -0.09, "standard_error": 0.071, "cells": 122, "mean_from_the_stack_with_no_layer": 0.162}, "r2SCAN": {"vacuum_step_hafnia_less_silica_eV": -1.952, "slab_gap_eV": 2.992, "highest_filled_state_shares": {"O": 0.95, "Si": 0.01, "Hf": 0.01, "Lu": 0.02, "Sn": 0.01}, "lowest_empty_state_shares": {"O": 0.59, "Si": 0.03, "Hf": 0.03, "Lu": 0.02, "Sn": 0.33}, "threshold_shift_V": 0.984, "largest_force_left_eV_per_angstrom": 0.416, "dopants": {"Lu": {"effective_coordination_number": 4.86, "oxygen_bond_angstrom": 2.222, "share_of_its_oxygens_on_Si": 0.2, "share_of_its_oxygens_on_Hf": 0.7}, "Sn": {"effective_coordination_number": 5.05, "oxygen_bond_angstrom": 2.042, "share_of_its_oxygens_on_Si": 0.29, "share_of_its_oxygens_on_Hf": 0.61}}, "Si_O_Si_bridges": 43, "oxygens_on_one_Si": 10, "O_O_bonds": 0}, "structure_from_the_learned_potentials": {"cell_angstrom": [10.5, 10.5, 29.0], "elements": "O O O Si O O Si O O Si Si Si O O Si Si O Si O Si O Si Si Si O O Si O Si O O O Si Si O O Si O O Si O O Si O O O O O O O O O O Si O Si Si O O Si O O O O O O O O Si O O O O Hf Hf O O O O O O O O Hf Hf O O Hf O O O Hf O O O O Hf Hf O O O O Hf O Hf O O O Hf O Hf Hf O O O O O Hf Hf Hf O O O Hf Hf O O Hf O Hf O O O Hf O Hf O O O O Hf O Hf O Lu O Sn O O Sn O O Sn O O O Sn O O O O Sn O Sn O Lu O", "tags": "01101111001111000100001000001101110101111011110100001100111001111000101021211221222121121211111111222211122221221211122112212211122222112112221111111111111111111111111", "positions_angstrom": [[9.99, 1.163, 5.256], [6.777, 1.121, 10.814], [0.765, 9.185, 13.662], [6.334, 0.602, 7.046], [10.274, 8.408, 9.233], [7.922, 5.753, 12.501], [7.161, 4.495, 11.844], [2.177, 0.266, 11.949], [8.33, 4.993, 7.748], [7.31, 4.896, 9.013], [0.036, 1.87, 9.22], [4.432, 8.607, 9.804], [8.108, 9.318, 10.382], [0.011, 3.117, 10.257], [10.016, 8.405, 7.637], [2.273, 7.023, 6.866], [2.165, 5.665, 5.968], [9.438, 6.267, 12.708], [5.89, 4.426, 8.332], [10.462, 2.546, 6.045], [2.137, 4.033, 8.037], [7.879, 7.685, 5.823], [5.121, 5.847, 10.439], [8.198, 4.75, 6.132], [9.816, 9.944, 7.136], [5.176, 10.099, 6.494], [4.969, 8.501, 6.716], [7.59, 0.715, 6.027], [0.748, 10.412, 12.648], [6.559, 6.223, 9.675], [8.616, 7.689, 7.26], [2.476, 2.173, 20.286], [0.772, 4.146, 11.262], [9.582, 8.729, 10.672], [2.608, 6.528, 8.391], [7.78, 4.098, 10.338], [9.007, 10.452, 5.811], [3.718, 2.44, 14.715], [3.98, 4.856, 9.826], [7.761, 0.299, 9.811], [4.065, 1.216, 10.571], [3.49, 7.952, 6.271], [1.948, 5.564, 15.394], [9.673, 7.415, 11.568], [9.145, 1.089, 9.515], [5.166, 0.534, 12.952], [8.546, 9.016, 5.059], [10.355, 4.957, 12.309], [6.987, 0.029, 8.411], [0.841, 7.789, 6.915], [8.214, 6.169, 5.289], [1.482, 3.083, 5.684], [4.32, 7.233, 10.653], [5.354, 0.517, 11.364], [6.249, 7.796, 5.978], [5.566, 3.624, 6.933], [2.553, 5.134, 9.171], [9.652, 6.862, 14.175], [1.447, 1.066, 9.512], [2.477, 4.132, 6.452], [10.492, 2.224, 7.628], [7.226, 3.227, 12.812], [5.387, 9.511, 10.734], [3.016, 9.449, 9.715], [5.612, 4.997, 11.727], [5.664, 2.043, 7.246], [4.088, 3.887, 6.305], [4.992, 8.235, 8.305], [2.656, 0.409, 10.376], [6.736, 4.058, 5.885], [1.429, 5.256, 10.297], [9.41, 3.754, 5.702], [3.601, 0.385, 21.927], [8.909, 0.279, 19.801], [2.189, 5.642, 22.412], [3.301, 5.281, 16.171], [0.825, 8.879, 16.452], [8.81, 2.143, 23.892], [8.812, 9.139, 23.893], [10.171, 5.644, 20.061], [1.074, 0.392, 22.127], [6.325, 3.893, 22.127], [0.752, 9.143, 23.939], [4.263, 3.544, 16.372], [10.106, 0.391, 23.519], [4.978, 9.383, 19.297], [8.175, 9.012, 16.345], [2.19, 9.142, 22.412], [2.351, 0.354, 18.352], [8.811, 5.643, 23.894], [10.266, 9.138, 20.13], [9.132, 3.839, 19.865], [7.726, 2.111, 20.182], [5.024, 1.996, 19.645], [4.898, 5.687, 20.09], [0.435, 1.273, 13.552], [6.415, 5.686, 18.753], [6.636, 2.28, 18.26], [8.853, 7.386, 21.935], [3.56, 9.14, 23.885], [8.854, 0.387, 21.936], [0.751, 2.143, 23.94], [1.102, 9.137, 18.593], [0.581, 1.95, 16.459], [1.098, 5.775, 18.638], [6.326, 0.394, 22.127], [3.6, 3.889, 21.929], [1.072, 3.892, 22.124], [4.853, 7.392, 23.514], [7.718, 4.079, 18.469], [7.441, 9.143, 22.42], [2.188, 2.143, 22.412], [7.727, 9.103, 20.277], [5.999, 2.142, 23.94], [2.386, 5.397, 20.155], [5.927, 4.135, 15.536], [8.326, 2.456, 16.714], [4.853, 0.391, 23.512], [10.106, 3.891, 23.518], [7.346, 3.073, 14.759], [10.226, 2.065, 19.865], [1.075, 7.391, 22.126], [6.326, 7.393, 22.129], [3.817, 3.821, 19.78], [4.853, 3.892, 23.513], [6.0, 5.642, 23.941], [5.258, 1.724, 16.807], [3.947, 7.541, 19.677], [2.694, 3.437, 18.057], [7.44, 2.143, 22.419], [3.558, 2.14, 23.882], [3.56, 5.643, 23.884], [0.753, 5.641, 23.939], [10.105, 7.391, 23.518], [5.262, 7.24, 18.097], [8.988, 7.455, 19.862], [3.602, 7.388, 21.927], [5.301, 9.341, 16.13], [2.539, 9.141, 20.279], [8.85, 3.89, 21.936], [7.44, 5.643, 22.421], [6.0, 9.144, 23.94], [3.773, 0.405, 19.836], [1.373, 4.12, 14.774], [9.612, 7.509, 16.115], [7.657, 5.755, 20.357], [10.172, 3.697, 16.21], [10.36, 7.402, 18.299], [10.152, 0.145, 18.153], [5.154, 0.462, 14.981], [1.96, 3.342, 12.033], [3.166, 10.437, 14.86], [1.194, 2.031, 18.451], [7.436, 0.312, 18.19], [0.038, 3.962, 18.214], [10.278, 9.992, 11.447], [6.487, 8.913, 17.64], [0.678, 5.725, 16.478], [2.158, 6.892, 14.515], [5.235, 4.041, 18.186], [7.134, 1.045, 14.914], [2.028, 2.444, 13.748], [7.754, 7.232, 18.189], [2.148, 8.811, 14.979], [8.936, 4.282, 14.892], [8.972, 0.468, 16.33], [2.404, 7.42, 18.4]]}, "structure_after_r2SCAN": {"cell_angstrom": [10.5, 10.5, 29.0], "elements": "O O O Si O O Si O O Si Si Si O O Si Si O Si O Si O Si Si Si O O Si O Si O O O Si Si O O Si O O Si O O Si O O O O O O O O O O Si O Si Si O O Si O O O O O O O O Si O O O O Hf Hf O O O O O O O O Hf Hf O O Hf O O O Hf O O O O Hf Hf O O O O Hf O Hf O O O Hf O Hf Hf O O O O O Hf Hf Hf O O O Hf Hf O O Hf O Hf O O O Hf O Hf O O O O Hf O Hf O Lu O Sn O O Sn O O Sn O O O Sn O O O O Sn O Sn O Lu O", "tags": "01101111001111000100001000001101110101111011110100001100111001111000101021211221222121121211111111222211122221221211122112212211122222112112221111111111111111111111111", "positions_angstrom": [[9.99, 1.163, 5.256], [6.849, 1.052, 10.798], [1.073, 8.748, 13.417], [6.334, 0.602, 7.046], [10.304, 8.326, 9.209], [7.914, 5.616, 12.514], [7.22, 4.341, 11.816], [2.159, 0.297, 11.976], [8.33, 4.993, 7.748], [7.31, 4.896, 9.013], [0.07, 1.798, 9.186], [4.462, 8.534, 9.824], [8.121, 9.23, 10.342], [-0.001, 3.065, 10.174], [10.016, 8.405, 7.637], [2.273, 7.023, 6.866], [2.165, 5.665, 5.968], [9.448, 6.102, 12.617], [5.89, 4.426, 8.332], [10.462, 2.546, 6.045], [2.137, 4.033, 8.037], [7.879, 7.685, 5.823], [5.144, 5.758, 10.477], [8.198, 4.75, 6.132], [9.816, 9.944, 7.136], [5.176, 10.099, 6.494], [4.969, 8.501, 6.716], [7.59, 0.715, 6.027], [0.806, 10.066, 12.62], [6.569, 6.195, 9.722], [8.616, 7.689, 7.26], [2.708, 1.465, 20.033], [0.786, 4.037, 11.194], [9.564, 8.572, 10.621], [2.608, 6.528, 8.391], [7.818, 4.049, 10.287], [9.007, 10.452, 5.811], [3.532, 1.785, 14.627], [3.977, 4.827, 9.831], [7.812, 0.226, 9.783], [4.117, 1.149, 10.634], [3.49, 7.952, 6.271], [2.07, 4.933, 15.134], [9.615, 7.214, 11.441], [9.224, 0.96, 9.512], [5.368, 0.456, 12.954], [8.546, 9.016, 5.059], [10.333, 4.771, 12.254], [6.987, 0.029, 8.411], [0.841, 7.789, 6.915], [8.214, 6.169, 5.289], [1.482, 3.083, 5.684], [4.365, 7.168, 10.695], [5.446, 0.432, 11.358], [6.249, 7.796, 5.978], [5.566, 3.624, 6.933], [2.558, 5.129, 9.168], [9.763, 6.697, 14.049], [1.505, 1.023, 9.499], [2.477, 4.132, 6.452], [10.492, 2.224, 7.628], [7.473, 3.034, 12.703], [5.446, 9.438, 10.721], [3.038, 9.382, 9.809], [5.653, 4.807, 11.699], [5.664, 2.043, 7.246], [4.088, 3.887, 6.305], [4.992, 8.235, 8.305], [2.705, 0.377, 10.376], [6.736, 4.058, 5.885], [1.45, 5.212, 10.318], [9.41, 3.754, 5.702], [3.848, -0.337, 21.671], [9.174, -0.382, 19.533], [2.435, 4.92, 22.156], [3.461, 4.54, 15.791], [1.033, 8.239, 16.226], [9.056, 1.421, 23.635], [9.058, 8.417, 23.636], [10.438, 4.944, 19.864], [1.32, -0.33, 21.87], [6.571, 3.171, 21.871], [0.998, 8.421, 23.682], [4.37, 2.804, 16.112], [10.352, -0.331, 23.263], [5.226, 8.72, 19.113], [8.573, 8.438, 16.422], [2.436, 8.42, 22.156], [2.628, -0.324, 18.076], [9.057, 4.921, 23.638], [10.482, 8.475, 19.856], [9.363, 3.147, 19.626], [7.965, 1.437, 19.984], [5.253, 1.307, 19.403], [5.152, 4.979, 19.814], [0.378, 0.795, 13.644], [6.686, 4.936, 18.471], [6.816, 1.569, 18.058], [9.099, 6.664, 21.678], [3.806, 8.418, 23.629], [9.1, -0.335, 21.68], [0.998, 1.421, 23.684], [1.354, 8.463, 18.333], [0.88, 1.377, 16.245], [1.383, 5.078, 18.44], [6.572, -0.328, 21.87], [3.847, 3.167, 21.672], [1.319, 3.17, 21.868], [5.1, 6.67, 23.257], [7.961, 3.294, 18.196], [7.688, 8.421, 22.163], [2.434, 1.421, 22.155], [7.937, 8.334, 19.906], [6.246, 1.42, 23.684], [2.651, 4.705, 19.948], [6.053, 3.357, 15.266], [8.718, 1.746, 16.364], [5.099, -0.331, 23.256], [10.352, 3.169, 23.262], [7.608, 2.515, 14.583], [10.464, 1.384, 19.654], [1.321, 6.669, 21.87], [6.573, 6.671, 21.872], [4.067, 3.142, 19.533], [5.1, 3.17, 23.257], [6.246, 4.919, 23.685], [5.475, 1.0, 16.532], [4.228, 6.852, 19.442], [2.909, 2.794, 17.849], [7.686, 1.421, 22.162], [3.805, 1.418, 23.626], [3.806, 4.921, 23.627], [0.999, 4.919, 23.682], [10.352, 6.669, 23.262], [5.667, 6.625, 17.964], [9.261, 6.713, 19.598], [3.849, 6.666, 21.671], [5.781, 8.641, 15.999], [2.773, 8.448, 20.021], [9.097, 3.168, 21.68], [7.687, 4.921, 22.164], [6.246, 8.422, 23.684], [3.992, -0.292, 19.592], [1.294, 3.586, 14.524], [9.656, 6.655, 16.075], [7.903, 5.002, 20.093], [10.328, 3.071, 16.057], [10.694, 6.723, 18.135], [10.464, -0.439, 17.911], [5.558, -0.288, 14.836], [1.949, 3.138, 11.895], [3.705, 9.441, 14.468], [1.421, 1.332, 18.21], [7.64, -0.29, 18.071], [0.281, 3.3, 18.03], [10.332, 9.766, 11.415], [6.854, 8.3, 17.592], [0.933, 5.124, 16.327], [2.264, 6.237, 14.226], [5.447, 3.341, 17.916], [7.51, 0.402, 14.653], [2.029, 2.009, 13.463], [8.171, 6.283, 17.846], [2.35, 8.13, 14.748], [8.928, 4.037, 15.142], [9.452, -0.204, 15.887], [2.728, 6.713, 18.148]]}, "run_times": ["melt and quench of 2 cells with the learned potential PET-MAD, 64 runs (167 atoms): 2,305 to 6,877 s each on 4 vCPUs (AMD EPYC, Intel Xeon).", "r²SCAN relaxation, 128 runs (167 atoms): 154 to 1,148 s each on 16 vCPUs (AMD EPYC, Intel Xeon).", "HSE06 single point, 4 runs (167 atoms): 559 to 958 s each on 16 vCPUs (AMD EPYC, Intel Xeon)."]}